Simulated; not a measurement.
{"formula": "Li2Au2GaGe", "space_group": "P-6m2", "property": "Mössbauer parameters", "of": {"nucleus": "197Au"}, "method": {"name": "r²SCAN", "program": "dft", "known_error": "Those of linear gold(I) were 11 to 38% too small, and those of square-planar gold(III) up to 1.9 mm/s off, most of all where the measured one is near zero."}, "notes": ["Spin–orbit coupling is left out, which can move the gradients at and beside Au. In our tests it moved some heavy elements' by next to nothing, and Bi's in Bi₂Se₃ by over half.", "The line was fitted to shifts from −1.47 to +2.45 mm/s, so one outside that range may be further off."], "structure": {"cell": {"a": 4.446, "c": 5.72}, "sites": [["Li", "2g", 0, 0, 0.246], ["Au", "1c", "1/3", "2/3", 0], ["Au", "1f", "2/3", "1/3", 0.5], ["Ga", "1d", "1/3", "2/3", 0.5], ["Ge", "1e", "2/3", "1/3", 0]], "relaxed_in": "r²SCAN", "starting_structure": "a calculated one from the Open Quantum Materials Database"}, "values": {"sites": {"Au1": {"isomer_shift_mm_per_s": null, "quadrupole_splitting_mm_per_s": 2.92, "Vzz_1e21_V_per_m2": 27.6, "asymmetry": 0, "Vzz_axis": "along c (towards a neighbouring Ga)"}, "Au2": {"isomer_shift_mm_per_s": null, "quadrupole_splitting_mm_per_s": 1.49, "Vzz_1e21_V_per_m2": 14.0, "asymmetry": 0, "Vzz_axis": "along c (towards a neighbouring Ge)"}}}, "ground_state": {"method": "r²SCAN", "program": "dft", "energy_above_hull_meV_per_atom": 6, "magnetic_order": "none"}, "notes_on_the_results": {"notes": ["The parameters are for atoms at rest. Velocities are for the γ ray of 77.3 keV. The splitting has the sign of eQVzz, for the ground level's tabulated quadrupole moment Q of +547 mb (Stone, IAEA, INDC(NDS)-0833, 2021). A site's number counts its element's sites in the structure's order.", "At Au1 the isomer shift comes out as +4.43 mm/s.", "At Au2 the isomer shift comes out as +4.89 mm/s.", "By Löwdin's projections in the DFT code, Au1's d orbitals hold 9.62 electrons, and dxy + dx²−y² − (dxz + dyz)/2 − dz² is −0.01, with z along the axis of Vzz; Au2's d orbitals hold 9.61 electrons, and dxy + dx²−y² − (dxz + dyz)/2 − dz² is 0.00, with z along the axis of Vzz. These counts move charge from anions to cations, so they compare only between sites with like neighbours, and to about 0.03 electron. A positive imbalance makes Vzz more positive, but uneven p orbitals, which aren't counted, often outweigh it.", "The isomer shift is against a source in Pt, from the density at the nucleus by a straight line that is fitted to the measured shifts of 12 sites. It misses those by nearly a fifth of their range, so the shift isn't given as a value."]}, "run_times": {"this_property": ["r²SCAN single point with electric field gradients (6 atoms, 4,536 k-points): 87 s on 4 vCPUs (Intel Xeon).", "r²SCAN single point with electric field gradients on a coarser k-mesh as a check (6 atoms, 2,156 k-points): 12 s on 4 vCPUs (Intel Xeon).", "r²SCAN single point (6 atoms, 1,089 k-points): 24 s on 4 vCPUs (Intel Xeon).", "Together these used 8.2 vCPU-minutes."]}}